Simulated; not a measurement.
{"formula": "ErAsTe", "space_group": "Pnma", "property": "orbital make-up of the electronic states", "method": {"name": "r²SCAN, with Löwdin's projections of the states", "program": "our DFT code", "known_error": "In our tests on 61 crystals, our DFT code and VASP agreed within 0.05 eV on a centre and 1 point on a share nine times in ten, but another choice of orbitals often changes a share by 10 to 60% of itself, and typically moves a centre by 0.1 eV, or by 0.3 for an early metal's d and 0.7 for a metal's p."}, "notes": ["Our DFT code projects the states on free atoms' orbitals, made orthogonal by Löwdin's method, and our own script averages over energy, so counts and shares are approximate.", "A shell's centre is the mean energy of the middle 80% of its filled states, over all its element's atoms, and its marks are the means around their 10% and 90% points. Its count includes its share of the bonds, so a formally empty shell has one too.", "Energies are from the valence-band top, and states are counted down to −17 eV. A shell may have gaps between its marks, so its centre is a mean and needn't be a level. Weight in a distant band can pull a mark far out, and the centre too.", "The shares of the highest filled and the lowest empty state are means over any states that are degenerate with them. Those within 0.3 eV can differ, since a flatter band nearby can outweigh that state.", "The rest of the states lies in shells that aren't named, such as most elements' outer s, or in no orbital, as between the atoms. Most metals' empty p shells aren't projected on, so their neighbours' counts and shares take in part of that weight.", "The d shell of Er is wide enough to take in part of the neighbours' states, so its weight in the filled states can be too high.", "These states are calculated without spin–orbit coupling, which would split Te 5p.", "The remaining notes are on the crystal's structure and ground state.", "Er is calculated as trivalent, with its 4f electrons held in the core, so their moment and levels are left out. Its PAW file is pslibrary's, regenerated with an added f projector that was set by agreement with VASP.", "The ground state's values with spin–orbit coupling are our DFT code's without it, plus the changes that VASP finds in r²SCAN, since our DFT code can't add it with our PAW files that hold 4f electrons in the core."], "caution": "The crystal's structure or ground state is in some doubt; see the notes after the results.", "values": {"filled_shells": {"Er 5d": {"electrons_per_atom": 2.1, "centre_eV": null, "lower_mark_eV": null, "upper_mark_eV": -1.1}, "As 4s": {"electrons_per_atom": 1.7, "centre_eV": -10.79, "lower_mark_eV": -13.2, "upper_mark_eV": -5.5}, "As 4p": {"electrons_per_atom": 3.4, "centre_eV": -3.17, "lower_mark_eV": -6.9, "upper_mark_eV": -1.1}, "Te 5s": {"electrons_per_atom": 1.7, "centre_eV": -11.32, "lower_mark_eV": -12.0, "upper_mark_eV": -9.4}, "Te 5p": {"electrons_per_atom": 4.4, "centre_eV": -2.85, "lower_mark_eV": -4.9, "upper_mark_eV": -1.2}}, "shares_within_0.3_eV_of_the_valence_band_top_percent": {"As 4p": 41, "Te 5p": 36, "Er 5d": 12, "As 4s": 6, "Te 5s": 2, "the rest": 4}, "shares_within_0.3_eV_of_the_conduction_band_bottom_percent": {"As 4p": 39, "Er 5d": 32, "Te 5p": 12, "As 4s": 6, "Te 5s": 2, "the rest": 9}, "shares_of_the_highest_filled_state_percent": {"Te 5p": 40, "As 4p": 39, "Er 5d": 8, "As 4s": 6, "Te 5s": 2, "the rest": 5}, "shares_of_the_lowest_empty_state_percent": {"As 4p": 43, "Er 5d": 31, "As 4s": 9, "Te 5p": 7, "Te 5s": 1, "the rest": 9}}, "structure": {"cell": {"a": 7.479, "b": 4.028, "c": 9.842}, "sites": [["Er", "4c", 0.2325, 0.25, 0.1583], ["As", "4c", 0.0969, 0.25, 0.4604], ["Te", "4c", 0.0835, 0.25, 0.851]], "relaxed_in": "r²SCAN", "starting_structure": "a measured one from the Crystallography Open Database"}, "ground_state": {"method": "r²SCAN", "program": "our DFT code", "energy_above_hull_meV_per_atom": 0, "magnetic_order_without_4f_moments": "none"}, "notes_on_the_results": {"notes": ["Part of Er 5d lies far down, among the s bands, which pull its lower mark down to −10.5 eV, and can pull its centre too, which comes out at −3.37 eV, so neither is given as a value.", "The remaining notes are on the crystal's structure and ground state.", "Learned potentials relaxed some other structures of this formula and put them higher, and DFT didn't calculate them, so one may still be lower.", "The ground state's band edges weren't searched for again with spin–orbit coupling, so its gap with that may be too wide.", "Without spin–orbit coupling, a narrow gap in r²SCAN of a compound of Sb, Te, Hg or Tl can be too wide as well as too narrow."]}, "run_times": {"this_property": ["Our DFT code, r²SCAN single point with density of states (12 atoms, 84 k-points, 672-point k-mesh for the density of states): 30 s on 16 vCPUs (AMD EPYC)."]}}